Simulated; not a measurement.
{"formula": "KPu3Br8", "space_group": "Pm-3m", "property": "band gap", "method": {"name": "HSE06, without phonons or spin–orbit coupling", "program": "dft"}, "notes": ["HSE06 exaggerates a metal's splitting of the spins, and can make a half-metal of one that really has no such gap, or no moments.", "The calculation keeps the crystal's symmetry, so it could miss a gap that needs orbitals or charges to order, or atoms to pair.", "The remaining notes are on the crystal's structure and ground state.", "A partly filled 5f shell has several states in r²SCAN, and a calculation can end in one that is up to 0.1 eV per atom above the lowest, with another gap and another ranking of the magnetic orders. In our tests, r²SCAN's volumes for metals with moments on plutonium ran from 6% too small to 10% too large. In our tests, r²SCAN put plutonium's dihalides, Pu₂Cl₅ and Pu₂Br₅ 50 to 150 meV per atom below mixtures of the metal and the trihalide. That is doubtful, since a study of the phase diagram of Pu and PuCl₃ found no lower chloride (Los Alamos report LADC-5728).", "The ground state's moments on plutonium are the spins alone, without the orbital moments that spin–orbit coupling brings. The real moments on plutonium, and their order, may be quite different, and in many such metals they vanish.", "Without a U, r²SCAN+rVV10 can turn an insulating oxide or halide with moments into a metal.", "r²SCAN+rVV10 can give a metal moments that are too large, or that the real one lacks, and can choose the wrong order."], "caution": "Some of these results are doubtful; see the notes after them.", "values": {"band_gap_eV": 0.0, "gap_of_one_spin_eV": 5.07}, "structure": {"cell": {"a": 7.257}, "sites": [["K", "1a", 0, 0, 0], ["Pu", "3c", 0, 0.5, 0.5], ["Br", "8g", 0.2558, 0.2558, 0.2558]], "relaxed_in": "r²SCAN+rVV10", "starting_structure": "a calculated one from the Alexandria database"}, "ground_state": {"method": "r²SCAN+rVV10", "program": "dft", "energy_above_hull_meV_per_atom": 0, "band_gap_eV": 0.0, "band_gap_with_spin_orbit_eV": 0.0, "magnetic_order": "ferromagnetic"}, "notes_on_the_results": {"notes": ["It is a half-metal in HSE06: the minority spin has a gap of 5.07 eV, with the Fermi level about 3.2 eV above the gap's lower edge.", "HSE06's state is the lower of two that were found with the d or f orbitals filled differently, by 3 meV per atom.", "In r²SCAN+rVV10 it is a half-metal too.", "The remaining notes are on the crystal's structure and ground state.", "The crystal's relaxation began in space group R-3m with 12 atoms in the primitive cell, and ended within 0.03 Å of the higher symmetry of space group Pm-3m.", "The crystal's strongest bonds, judged by their lengths, formed layers before its relaxation, and now form a three-dimensional network.", "The ground state's Fermi level lies less than 0.1 eV below a gap of about 0.6 eV, with 1 hole between them for every 12 atoms. DFT can miss strong correlation in the 5f bands of plutonium, so the real states at the Fermi level may be quite different."], "on_the_method": {"known_error": "In our tests HSE06 and r²SCAN disagreed on which magnets are half-metals, as on Co₂MnSi and Co₂FeSi, and we have no test of one spin's gap against measurement."}}, "run_times": {"this_property": ["HSE06 single point with band energies (12 atoms, 54 k-points, bands at 5 k-points, spin-polarised): 13 min on 16 vCPUs (Intel Xeon).", "HSE06 single point with band energies (12 atoms, 54 k-points, bands at 5 k-points, spin-polarised): 35 min on 32 vCPUs (Intel Xeon).", "PBEsol+U single point, 5 runs (12 atoms, 2×2×2 k-mesh, spin-polarised): 17 to 67 s each on 4 vCPUs (Intel Xeon), summing to 3.1 min.", "PBEsol+U search for the lowest filling of the orbitals (12 atoms, 2×2×2 k-mesh, spin-polarised, light settings): 6.4 min on 4 vCPUs (Intel Xeon).", "Together these used 23 vCPU-hours."]}}